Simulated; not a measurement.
{"formula": "YAu4Zn6", "space_group": "P-6m2", "property": "electric field gradients and quadrupole couplings", "method": {"name": "r²SCAN", "program": "dft", "known_error": "In our tests on 74 crystals, 83 quadrupole couplings of various elements lay typically 10% from the measured ones, and within 25% four times in five, though small ones can be far off."}, "notes": ["Spin–orbit coupling is left out, which can move the gradients at and beside Au. In our tests it moved some heavy elements' by next to nothing, and Bi's in Bi₂Se₃ by over half."], "caution": "Some of these results are doubtful; see the notes after them.", "values": {"sites": null}, "structure": {"cell": {"a": 7.362, "c": 4.1}, "sites": [["Y", "1a", 0, 0, 0], ["Au", "1c", "1/3", "2/3", 0], ["Au", "3k", 0.8061, 0.1939, 0.5], ["Zn", "3j", 0.5381, 0.4619, 0], ["Zn", "3k", 0.2046, 0.7954, 0.5]], "relaxed_in": "r²SCAN", "starting_structure": "a calculated one from the Alexandria database"}, "ground_state": {"method": "r²SCAN", "program": "dft", "energy_above_hull_meV_per_atom": 14, "magnetic_order": "none"}, "notes_on_the_results": {"notes": ["The gradients are for atoms at rest. Vzz is the tensor's principal value of largest size, in 10²¹ V/m², and η its asymmetry. C_Q is the size of eQVzz/h, for ¹⁹⁷Au, which has spin 3/2 and Q = +547 mb (Stone, IAEA, INDC(NDS)-0833, 2021). A site's number counts its element's sites in the structure's order. None is given as a value, since a gradient at Au didn't settle.", "At Au1, Vzz = −14.7 along c and η = 0, so ¹⁹⁷Au has C_Q = 194 MHz and its NQR line at 96.9 MHz.", "The gradient at Au2 didn't settle, since its Vzz of about +1.19 changes by 0.69 on a coarser mesh of k-points.", "By Löwdin's projections, Au1's d orbitals hold 9.77 electrons, and dxy + dx²−y² − (dxz + dyz)/2 − dz² is +0.01, with z along the axis of Vzz. These counts move charge from anions to cations, so they compare only between sites with like neighbours, and to about 0.03 electron. A positive imbalance makes Vzz more positive, but uneven p orbitals, which aren't counted, often outweigh it.", "Vzz at other sites: Y −3.91, Zn1 −1.19, Zn2 −2.62.", "At another element's site that isn't called unsure, a coarser mesh of k-points may change the gradient by up to a quarter, or by 0.04 × 10²¹ V/m² where it is small."]}, "run_times": {"this_property": ["r²SCAN single point with electric field gradients (11 atoms, 1,296 k-points, 800 eV cutoff): 39 s on 16 vCPUs (AMD EPYC).", "r²SCAN single point with electric field gradients (11 atoms, 588 k-points, 800 eV cutoff): 1.7 min on 4 vCPUs (AMD EPYC).", "r²SCAN single point (11 atoms, 588 k-points): 49 s on 4 vCPUs (AMD EPYC).", "Together these used 20 vCPU-minutes."]}}